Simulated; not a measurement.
{"material": "amorphous Mg₀.₇Hf₀.₃O₁.₃ on Si", "family": "amorphous insulators on silicon, germanium and other cubic channels", "design": {"channel": "Si", "host": "Mg", "guest": "Hf", "share": 0.3, "nitrogen": 0}, "what": "one periodic stack of amorphous Mg₀.₇Hf₀.₃O₁.₃ and Si(001), with two interfaces", "formula": "Hf17Mg39O89Si88", "method": "A stack is periodic, with two abrupt interfaces on Si(001), and has no native oxide, interlayer, hydrogen or fixed charge. The insulator has just enough extra anions to take the electrons of the faces' cut bonds. The insulator was melted and quenched between the faces by the learned potential PET-MAD, with every mass set to 25 u, under restraints that keep the channel whole, its back bonds free of anions, the anions apart and the film unpolarised. Then r²SCAN relaxed it for up to about eight steps at one k-point, with the channel's inner planes held, and lined up the two sides by the potentials at their atoms. The insulator's edges are medians over 6 cells of the glass alone, which PET-MAD quenched and r²SCAN relaxed. They are from PBE0 with 1/ε∞ of exact exchange, in one snapshot of PET-MAD's zero-point and 300 K vibrations. The channel's edges are HSE06's at r²SCAN's lattice, with the valence edge raised as spin–orbit coupling raises r²SCAN's. The code is our DFT code, but for the channel's lattice and spin–orbit shift and the glass's ε∞, which are VASP's.", "check_against_measurements": {"summary": "This method failed its check, against internal photoemission from one group on 12 channels and photoemission from seven groups on silicon. Between channels, a change in the insulator's conduction edge over the channel's valence edge was 0.68 eV off (root mean square), where 0.5 was allowed and predicting no change gives 0.70. A change of insulator was 0.69 eV off for electrons, against 0.64, and 0.87 for holes, against 0.92. Without silica, both were about twice as far off as predicting no change. Against internal photoemission, the conduction edges of insulators other than silica lay 0.5 eV too low on silicon, on average, and 0.5 eV too high on germanium. Barriers for holes were 0.7 eV too high on average, and Al₂O₃'s and HfO₂'s on silicon 0.9 to 2.3 eV too high. Nine of the alloy channels weren't compared, SiGe among them. The channel's gap, which the barrier for electrons subtracts, is unchecked, as are the density, the permittivity and the bonds.", "properties": {}}, "caveats": ["The potential feels no long-range field, and it sets where the ions near the interface end up, and so the interface's dipole. Melting eight pairs again in r²SCAN moved their mean barriers by up to 0.7 eV, and the standard errors leave that out.", "A stack has a gap if r²SCAN gives it over 0.3 eV at its one k-point. The others are averaged in, and the mean is unsound if they are the majority.", "By our own rule, a cell is partly crystallised if its cations' strongest Bragg peak is over half a perfect crystal's. Glassy ones have 0.15 to 0.4 of it, and some lie between.", "The hybrid's gaps of these glasses can miss those of real films by about 2 eV either way. Silica's is 9.9 eV against a measured 8.9 (Afanas'ev and Stesmans, 2000)."], "against_photoemission": "This very pair wasn't compared. In the check's MgO on Si, the insulator's conduction edge over the channel's valence edge is 0.80 eV below one group's measured value, and the barrier for holes is 0.31 eV above what follows from that group's gap of the insulator. This design may miss by another amount.", "this_stack": {"electron_barrier_ev": 1.424, "hole_barrier_ev": 3.458, "r2scan_gap_at_one_k_point_ev": 0.966}, "mean_of_all_stacks": {"electron_barrier_ev": 1.671, "hole_barrier_ev": 3.21, "percent_with_a_gap": 90.0}, "partly_crystallised": false, "strongest_bragg_peak_of_the_cations": 0.223, "mean_atom_of_the_channel_faces": {"bonds_to_insulator_anions": 2.0, "bonds_to_insulator_cations": 0.188, "bonds_along_the_face": 0.0, "share_with_under_four_bonds": 0.0}, "largest_force_left_ev_angstrom": 0.063, "quench_ps": 14.7, "structure_from_learned_potential": {"lattice_angstrom": [[10.88, 0.0, 0.0], [0.0, 10.88, 0.0], [0.0, 0.0, 31.406]], "sites_fractional": [["Si", 0.0211, 0.0169, 0.4305], ["Si", 0.2321, 0.2223, 0.4253], ["Si", 0.0122, 0.5225, 0.434], ["Si", 0.2204, 0.7307, 0.4425], ["Si", 0.5153, 0.0148, 0.4367], ["Si", 0.729, 0.2164, 0.4335], ["Si", 0.5089, 0.5148, 0.4435], ["Si", 0.7307, 0.714, 0.4415], ["Si", 0.1183, 0.3745, 0.3903], ["Si", 0.3789, 0.1135, 0.3873], ["Si", 0.1264, 0.8672, 0.3915], ["Si", 0.3714, 0.6259, 0.3974], ["Si", 0.6192, 0.3734, 0.3959], ["Si", 0.8729, 0.1199, 0.3885], ["Si", 0.6261, 0.8667, 0.3965], ["Si", 0.869, 0.6237, 0.3908], ["Si", 0.9961, 0.2499, 0.3461], ["Si", 0.2479, 0.9927, 0.3461], ["Si", 0.9957, 0.7495, 0.3473], ["Si", 0.2516, 0.5011, 0.3491], ["Si", 0.4999, 0.2516, 0.3476], ["Si", 0.7463, 0.9907, 0.348], ["Si", 0.4973, 0.7478, 0.3504], ["Si", 0.7456, 0.4943, 0.3485], ["Si", 0.125, 0.125, 0.3031], ["Si", 0.375, 0.375, 0.3031], ["Si", 0.125, 0.625, 0.3031], ["Si", 0.375, 0.875, 0.3031], ["Si", 0.625, 0.125, 0.3031], ["Si", 0.875, 0.375, 0.3031], ["Si", 0.625, 0.625, 0.3031], ["Si", 0.875, 0.875, 0.3031], ["Si", 0.0, 0.0, 0.2598], ["Si", 0.25, 0.25, 0.2598], ["Si", 0.0, 0.5, 0.2598], ["Si", 0.25, 0.75, 0.2598], ["Si", 0.5, 0.0, 0.2598], ["Si", 0.75, 0.25, 0.2598], ["Si", 0.5, 0.5, 0.2598], ["Si", 0.75, 0.75, 0.2598], ["Si", 0.125, 0.375, 0.2165], ["Si", 0.375, 0.125, 0.2165], ["Si", 0.125, 0.875, 0.2165], ["Si", 0.375, 0.625, 0.2165], ["Si", 0.625, 0.375, 0.2165], ["Si", 0.875, 0.125, 0.2165], ["Si", 0.625, 0.875, 0.2165], ["Si", 0.875, 0.625, 0.2165], ["Si", 0.0, 0.25, 0.1732], ["Si", 0.25, 0.0, 0.1732], ["Si", 0.0, 0.75, 0.1732], ["Si", 0.25, 0.5, 0.1732], ["Si", 0.5, 0.25, 0.1732], ["Si", 0.75, 0.0, 0.1732], ["Si", 0.5, 0.75, 0.1732], ["Si", 0.75, 0.5, 0.1732], ["Si", 0.125, 0.125, 0.1299], ["Si", 0.375, 0.375, 0.1299], ["Si", 0.125, 0.625, 0.1299], ["Si", 0.375, 0.875, 0.1299], ["Si", 0.625, 0.125, 0.1299], ["Si", 0.875, 0.375, 0.1299], ["Si", 0.625, 0.625, 0.1299], ["Si", 0.875, 0.875, 0.1299], ["Si", 0.0008, 0.9935, 0.0858], ["Si", 0.2504, 0.2533, 0.0891], ["Si", 0.0033, 0.4961, 0.0857], ["Si", 0.2552, 0.7478, 0.0859], ["Si", 0.5044, 0.9947, 0.0856], ["Si", 0.7585, 0.2462, 0.0872], ["Si", 0.5037, 0.4985, 0.0865], ["Si", 0.7508, 0.7546, 0.085], ["Si", 0.1365, 0.373, 0.0425], ["Si", 0.38, 0.1342, 0.0485], ["Si", 0.132, 0.8727, 0.0418], ["Si", 0.3844, 0.6254, 0.0421], ["Si", 0.6465, 0.3846, 0.0457], ["Si", 0.8772, 0.1181, 0.0422], ["Si", 0.6291, 0.8763, 0.0373], ["Si", 0.8821, 0.6292, 0.0441], ["Si", 0.0275, 0.2243, 0.0039], ["Si", 0.2432, 0.0254, 0.0053], ["Si", 0.0308, 0.7218, 0.9998], ["Si", 0.2525, 0.5115, 0.9983], ["Si", 0.5282, 0.2473, 0.0098], ["Si", 0.7266, 0.0323, 0.9941], ["Si", 0.523, 0.7273, 0.9956], ["Si", 0.7433, 0.5281, 0.9989], ["Mg", 0.5045, 0.2291, 0.6044], ["O", 0.622, 0.1184, 0.4487], ["O", 0.8776, 0.6353, 0.7174], ["O", 0.7156, 0.368, 0.7123], ["O", 0.1271, 0.8861, 0.732], ["O", 0.3204, 0.2315, 0.9069], ["O", 0.2518, 0.7122, 0.8958], ["Mg", 0.597, 0.4605, 0.6732], ["O", 0.9957, 0.6942, 0.6466], ["Hf", 0.0421, 0.3446, 0.5876], ["O", 0.4527, 0.4693, 0.4893], ["O", 0.5245, 0.5803, 0.7126], ["O", 0.7317, 0.5656, 0.639], ["O", 0.4241, 0.3728, 0.5717], ["Mg", 0.7885, 0.9125, 0.8953], ["Hf", 0.0527, 0.5611, 0.6887], ["Hf", 0.4268, 0.3866, 0.9085], ["O", 0.7087, 0.5017, 0.5449], ["O", 0.3059, 0.48, 0.9512], ["O", 0.3224, 0.1576, 0.5525], ["Mg", 0.0044, 0.9014, 0.604], ["O", 0.7636, 0.0222, 0.9441], ["O", 0.1277, 0.4804, 0.6373], ["O", 0.3914, 0.1299, 0.6489], ["O", 0.6593, 0.0713, 0.6549], ["O", 0.597, 0.8278, 0.5998], ["Mg", 0.8655, 0.6439, 0.9195], ["O", 0.5621, 0.0009, 0.8148], ["Mg", 0.3133, 0.2709, 0.6942], ["O", 0.666, 0.0918, 0.7352], ["O", 0.4595, 0.2147, 0.7305], ["O", 0.4909, 0.0042, 0.8999], ["Hf", 0.6858, 0.3847, 0.8413], ["Mg", 0.5511, 0.572, 0.7739], ["Hf", 0.5126, 0.0645, 0.7007], ["Mg", 0.466, 0.1172, 0.851], ["O", 0.1422, 0.181, 0.7196], ["O", 0.8111, 0.4947, 0.8092], ["Hf", 0.2369, 0.0643, 0.6073], ["Mg", 0.5306, 0.7588, 0.7056], ["O", 0.6063, 0.1281, 0.9894], ["O", 0.1964, 0.4438, 0.5619], ["O", 0.8172, 0.0511, 0.8569], ["Mg", 0.7844, 0.7707, 0.7539], ["O", 0.1291, 0.1224, 0.4466], ["O", 0.8055, 0.7388, 0.4865], ["O", 0.6218, 0.614, 0.4552], ["O", 0.4768, 0.7621, 0.9479], ["O", 0.3911, 0.7881, 0.6651], ["Mg", 0.7675, 0.2394, 0.6698], ["Mg", 0.347, 0.5382, 0.719], ["O", 0.7598, 0.2365, 0.8032], ["O", 0.3123, 0.4514, 0.8598], ["O", 0.6278, 0.6203, 0.9871], ["Mg", 0.6392, 0.2644, 0.7541], ["Mg", 0.5833, 0.6793, 0.8966], ["O", 0.2444, 0.7898, 0.4879], ["O", 0.9877, 0.7447, 0.9512], ["O", 0.9441, 0.5092, 0.5733], ["O", 0.819, 0.3025, 0.8809], ["Hf", 0.939, 0.1971, 0.839], ["Mg", 0.4423, 0.1249, 0.9409], ["Hf", 0.778, 0.4252, 0.5965], ["O", 0.0653, 0.2007, 0.8836], ["O", 0.0955, 0.264, 0.5277], ["Mg", 0.4463, 0.0299, 0.5364], ["Mg", 0.1789, 0.1136, 0.9197], ["O", 0.2931, 0.8682, 0.8045], ["Mg", 0.5341, 0.5039, 0.5426], ["Mg", 0.1209, 0.3249, 0.7593], ["Hf", 0.2941, 0.3213, 0.5264], ["Hf", 0.0263, 0.0329, 0.7387], ["Hf", 0.317, 0.4997, 0.6085], ["O", 0.3829, 0.6457, 0.7825], ["O", 0.7033, 0.8122, 0.6979], ["O", 0.9944, 0.536, 0.8936], ["Hf", 0.2983, 0.629, 0.8402], ["O", 0.6446, 0.3279, 0.6274], ["O", 0.1503, 0.9417, 0.6422], ["O", 0.8089, 0.5009, 0.9541], ["O", 0.4574, 0.9737, 0.4806], ["O", 0.0472, 0.0851, 0.7997], ["O", 0.4682, 0.5993, 0.5911], ["Hf", 0.479, 0.8495, 0.797], ["O", 0.1367, 0.2184, 0.6234], ["O", 0.9426, 0.4819, 0.4779], ["O", 0.4694, 0.9139, 0.7333], ["O", 0.9819, 0.9814, 0.4791], ["O", 0.1962, 0.6495, 0.712], ["O", 0.9096, 0.3361, 0.6385], ["O", 0.0031, 0.4114, 0.7222], ["Hf", 0.6976, 0.9726, 0.6003], ["Mg", 0.2127, 0.8192, 0.6806], ["Mg", 0.1021, 0.0892, 0.5107], ["O", 0.9081, 0.1185, 0.6946], ["O", 0.7961, 0.2389, 0.4791], ["O", 0.8146, 0.9905, 0.5519], ["Mg", 0.0264, 0.2477, 0.6766], ["O", 0.0104, 0.7732, 0.5564], ["O", 0.2452, 0.6838, 0.5959], ["Mg", 0.3933, 0.3038, 0.7815], ["O", 0.8423, 0.8923, 0.6344], ["Mg", 0.2146, 0.0244, 0.8225], ["O", 0.86, 0.9386, 0.7564], ["O", 0.2999, 0.2792, 0.4663], ["Mg", 0.1941, 0.7534, 0.7682], ["O", 0.134, 0.6325, 0.813], ["O", 0.5665, 0.2534, 0.8787], ["O", 0.3193, 0.9922, 0.962], ["O", 0.9624, 0.2836, 0.9648], ["O", 0.12, 0.618, 0.4491], ["O", 0.3769, 0.4262, 0.6628], ["O", 0.0512, 0.3456, 0.8166], ["O", 0.1395, 0.6139, 0.9879], ["O", 0.6242, 0.7379, 0.7801], ["Mg", 0.8542, 0.5864, 0.5199], ["Mg", 0.9209, 0.3899, 0.9215], ["Mg", 0.78, 0.9879, 0.6985], ["O", 0.5705, 0.4971, 0.8836], ["Mg", 0.9004, 0.8669, 0.5165], ["O", 0.3173, 0.1822, 0.8195], ["Hf", 0.4195, 0.7731, 0.6046], ["O", 0.5548, 0.3927, 0.7936], ["O", 0.2302, 0.9795, 0.8829], ["O", 0.5947, 0.1063, 0.5661], ["Mg", 0.7317, 0.0454, 0.7945], ["Mg", 0.0667, 0.6318, 0.5908], ["O", 0.4789, 0.2999, 0.9649], ["O", 0.1157, 0.9978, 0.5624], ["Hf", 0.8134, 0.7151, 0.6595], ["Mg", 0.9352, 0.3219, 0.5018], ["Mg", 0.7168, 0.1557, 0.899], ["Mg", 0.1899, 0.8271, 0.5442], ["Mg", 0.7526, 0.153, 0.5321], ["Hf", 0.3621, 0.8706, 0.9044], ["O", 0.4578, 0.76, 0.8585], ["O", 0.3484, 0.92, 0.5748], ["O", 0.7454, 0.747, 0.8958], ["O", 0.2801, 0.3907, 0.7454], ["Mg", 0.8379, 0.4614, 0.7449], ["O", 0.1345, 0.1212, 0.985], ["Mg", 0.2061, 0.2933, 0.855], ["Mg", 0.9949, 0.5169, 0.8306], ["Mg", 0.1221, 0.6288, 0.9233], ["O", 0.8671, 0.2821, 0.56]]}, "structure_after_r2scan": {"lattice_angstrom": [[10.88, 0.0, 0.0], [0.0, 10.88, 0.0], [0.0, 0.0, 31.406]], "sites_fractional": [["Si", 0.0146, 0.0189, 0.4277], ["Si", 0.2277, 0.2242, 0.4242], ["Si", 0.0068, 0.5245, 0.4323], ["Si", 0.2147, 0.7335, 0.4404], ["Si", 0.5087, 0.0152, 0.4341], ["Si", 0.7237, 0.2163, 0.4312], ["Si", 0.507, 0.5182, 0.4396], ["Si", 0.7281, 0.7171, 0.4374], ["Si", 0.1151, 0.3764, 0.3899], ["Si", 0.3743, 0.1166, 0.3863], ["Si", 0.1227, 0.8691, 0.3903], ["Si", 0.3675, 0.6293, 0.3963], ["Si", 0.6171, 0.3746, 0.3947], ["Si", 0.869, 0.123, 0.3867], ["Si", 0.6227, 0.8689, 0.3949], ["Si", 0.867, 0.6252, 0.3886], ["Si", 0.9962, 0.2504, 0.3454], ["Si", 0.2466, 0.9929, 0.3454], ["Si", 0.9956, 0.7493, 0.3461], ["Si", 0.2502, 0.5015, 0.3486], ["Si", 0.4992, 0.2511, 0.3468], ["Si", 0.7446, 0.9908, 0.3468], ["Si", 0.4961, 0.7475, 0.3492], ["Si", 0.7445, 0.4937, 0.3474], ["Si", 0.125, 0.125, 0.3031], ["Si", 0.375, 0.375, 0.3031], ["Si", 0.125, 0.625, 0.3031], ["Si", 0.375, 0.875, 0.3031], ["Si", 0.625, 0.125, 0.3031], ["Si", 0.875, 0.375, 0.3031], ["Si", 0.625, 0.625, 0.3031], ["Si", 0.875, 0.875, 0.3031], ["Si", 0.0, 0.0, 0.2598], ["Si", 0.25, 0.25, 0.2598], ["Si", 0.0, 0.5, 0.2598], ["Si", 0.25, 0.75, 0.2598], ["Si", 0.5, 0.0, 0.2598], ["Si", 0.75, 0.25, 0.2598], ["Si", 0.5, 0.5, 0.2598], ["Si", 0.75, 0.75, 0.2598], ["Si", 0.125, 0.375, 0.2165], ["Si", 0.375, 0.125, 0.2165], ["Si", 0.125, 0.875, 0.2165], ["Si", 0.375, 0.625, 0.2165], ["Si", 0.625, 0.375, 0.2165], ["Si", 0.875, 0.125, 0.2165], ["Si", 0.625, 0.875, 0.2165], ["Si", 0.875, 0.625, 0.2165], ["Si", 0.0, 0.25, 0.1732], ["Si", 0.25, 0.0, 0.1732], ["Si", 0.0, 0.75, 0.1732], ["Si", 0.25, 0.5, 0.1732], ["Si", 0.5, 0.25, 0.1732], ["Si", 0.75, 0.0, 0.1732], ["Si", 0.5, 0.75, 0.1732], ["Si", 0.75, 0.5, 0.1732], ["Si", 0.125, 0.125, 0.1299], ["Si", 0.375, 0.375, 0.1299], ["Si", 0.125, 0.625, 0.1299], ["Si", 0.375, 0.875, 0.1299], ["Si", 0.625, 0.125, 0.1299], ["Si", 0.875, 0.375, 0.1299], ["Si", 0.625, 0.625, 0.1299], ["Si", 0.875, 0.875, 0.1299], ["Si", 0.997, 0.9976, 0.0849], ["Si", 0.2505, 0.2531, 0.0882], ["Si", 0.0029, 0.4962, 0.0857], ["Si", 0.2525, 0.749, 0.0858], ["Si", 0.5028, 0.9964, 0.0853], ["Si", 0.757, 0.2473, 0.0865], ["Si", 0.4997, 0.5016, 0.0865], ["Si", 0.7496, 0.7548, 0.085], ["Si", 0.1348, 0.374, 0.0418], ["Si", 0.3778, 0.1323, 0.0461], ["Si", 0.1255, 0.8714, 0.0417], ["Si", 0.3797, 0.6275, 0.0412], ["Si", 0.6392, 0.3846, 0.046], ["Si", 0.8755, 0.1236, 0.0393], ["Si", 0.627, 0.8781, 0.0371], ["Si", 0.8784, 0.6267, 0.0439], ["Si", 0.0292, 0.2292, 0.0005], ["Si", 0.2361, 0.0214, 0.0044], ["Si", 0.023, 0.722, 0.9988], ["Si", 0.2462, 0.5149, 0.9973], ["Si", 0.5262, 0.2489, 0.0074], ["Si", 0.7235, 0.0317, 0.9931], ["Si", 0.5205, 0.7292, 0.9954], ["Si", 0.7355, 0.527, 0.9998], ["Mg", 0.4885, 0.2286, 0.6018], ["O", 0.6163, 0.1183, 0.4447], ["O", 0.858, 0.6324, 0.7169], ["O", 0.6949, 0.3662, 0.7099], ["O", 0.0994, 0.8815, 0.7278], ["O", 0.3086, 0.2282, 0.9047], ["O", 0.2362, 0.7249, 0.8947], ["Mg", 0.5737, 0.4587, 0.6717], ["O", 0.9792, 0.688, 0.6465], ["Hf", 0.0251, 0.3457, 0.5866], ["O", 0.4497, 0.4755, 0.485], ["O", 0.5053, 0.5794, 0.7119], ["O", 0.7127, 0.5694, 0.6368], ["O", 0.4092, 0.3736, 0.569], ["Mg", 0.7957, 0.9041, 0.8959], ["Hf", 0.0352, 0.5552, 0.6882], ["Hf", 0.4144, 0.3866, 0.9062], ["O", 0.6961, 0.5033, 0.5425], ["O", 0.3001, 0.481, 0.9503], ["O", 0.308, 0.155, 0.5514], ["Mg", 0.9778, 0.913, 0.5985], ["O", 0.7575, 0.011, 0.9433], ["O", 0.1134, 0.4759, 0.6373], ["O", 0.3716, 0.129, 0.6458], ["O", 0.6356, 0.0693, 0.6524], ["O", 0.5732, 0.8345, 0.5936], ["Mg", 0.851, 0.6388, 0.9209], ["O", 0.5256, 0.008, 0.8141], ["Mg", 0.2924, 0.2729, 0.6922], ["O", 0.6421, 0.0895, 0.7333], ["O", 0.4381, 0.2165, 0.7277], ["O", 0.4984, 0.0143, 0.9029], ["Hf", 0.6676, 0.3771, 0.8395], ["Mg", 0.5336, 0.5729, 0.7735], ["Hf", 0.4896, 0.065, 0.6988], ["Mg", 0.4165, 0.1178, 0.8542], ["O", 0.1213, 0.1767, 0.7172], ["O", 0.7897, 0.4923, 0.8068], ["Hf", 0.2184, 0.0631, 0.6057], ["Mg", 0.5099, 0.7577, 0.7044], ["O", 0.6066, 0.1314, 0.987], ["O", 0.1808, 0.4423, 0.5613], ["O", 0.7918, 0.0401, 0.8543], ["Mg", 0.7615, 0.7703, 0.7523], ["O", 0.1238, 0.1226, 0.4439], ["O", 0.7984, 0.7417, 0.4831], ["O", 0.6206, 0.6165, 0.45], ["O", 0.4739, 0.7623, 0.947], ["O", 0.3707, 0.7858, 0.6629], ["Mg", 0.7482, 0.2405, 0.6676], ["Mg", 0.328, 0.5391, 0.7194], ["O", 0.7389, 0.2307, 0.8008], ["O", 0.2904, 0.4557, 0.86], ["O", 0.6255, 0.6233, 0.986], ["Mg", 0.618, 0.2631, 0.7521], ["Mg", 0.5752, 0.6777, 0.8939], ["O", 0.2338, 0.7923, 0.4864], ["O", 0.9745, 0.7462, 0.9501], ["O", 0.93, 0.5115, 0.5718], ["O", 0.8042, 0.3001, 0.8781], ["Hf", 0.9155, 0.1882, 0.839], ["Mg", 0.4255, 0.1245, 0.9439], ["Hf", 0.7614, 0.4296, 0.5953], ["O", 0.0539, 0.1699, 0.8783], ["O", 0.0812, 0.2657, 0.5252], ["Mg", 0.432, 0.0261, 0.5346], ["Mg", 0.1734, 0.1059, 0.9174], ["O", 0.2669, 0.8664, 0.7999], ["Mg", 0.52, 0.506, 0.5402], ["Mg", 0.102, 0.3159, 0.7597], ["Hf", 0.2766, 0.3174, 0.5259], ["Hf", 0.0014, 0.0298, 0.7351], ["Hf", 0.3018, 0.4995, 0.6068], ["O", 0.3634, 0.6415, 0.7824], ["O", 0.6817, 0.8106, 0.6956], ["O", 0.9784, 0.5349, 0.8928], ["Hf", 0.2767, 0.6323, 0.8392], ["O", 0.6278, 0.3287, 0.6245], ["O", 0.1275, 0.9385, 0.6381], ["O", 0.7957, 0.4938, 0.9544], ["O", 0.4511, 0.9744, 0.4782], ["O", 0.0217, 0.0822, 0.7955], ["O", 0.451, 0.6004, 0.5885], ["Hf", 0.453, 0.8541, 0.7945], ["O", 0.116, 0.2159, 0.6215], ["O", 0.9345, 0.4859, 0.476], ["O", 0.4452, 0.9141, 0.7308], ["O", 0.9705, 0.9836, 0.4757], ["O", 0.177, 0.6467, 0.7107], ["O", 0.8917, 0.3403, 0.6371], ["O", 0.9836, 0.405, 0.7214], ["Hf", 0.6799, 0.9725, 0.5984], ["Mg", 0.1873, 0.8143, 0.6769], ["Mg", 0.0874, 0.0922, 0.5079], ["O", 0.8844, 0.1179, 0.6909], ["O", 0.7888, 0.2366, 0.4774], ["O", 0.8083, 0.9926, 0.5525], ["Mg", 0.0059, 0.2482, 0.6755], ["O", 0.9928, 0.7751, 0.5542], ["O", 0.2269, 0.6827, 0.5942], ["Mg", 0.3736, 0.306, 0.7793], ["O", 0.8224, 0.888, 0.6326], ["Mg", 0.1915, 0.0289, 0.8182], ["O", 0.8363, 0.9371, 0.7534], ["O", 0.2946, 0.278, 0.466], ["Mg", 0.1654, 0.7524, 0.7658], ["O", 0.1125, 0.6322, 0.8124], ["O", 0.5421, 0.2542, 0.8732], ["O", 0.3022, 0.9852, 0.9588], ["O", 0.9872, 0.2898, 0.9577], ["O", 0.1151, 0.6198, 0.4462], ["O", 0.3646, 0.4249, 0.6605], ["O", 0.0283, 0.3407, 0.8172], ["O", 0.1322, 0.6161, 0.9853], ["O", 0.5993, 0.7437, 0.7775], ["Mg", 0.8432, 0.5904, 0.5183], ["Mg", 0.9011, 0.3872, 0.9203], ["Mg", 0.755, 0.9869, 0.6967], ["O", 0.5549, 0.4976, 0.881], ["Mg", 0.8882, 0.8709, 0.5136], ["O", 0.2856, 0.1908, 0.8155], ["Hf", 0.3996, 0.7728, 0.6025], ["O", 0.5362, 0.3921, 0.7911], ["O", 0.2578, 0.9936, 0.8756], ["O", 0.5818, 0.1068, 0.5632], ["Mg", 0.7028, 0.0429, 0.7932], ["Mg", 0.0484, 0.6365, 0.5903], ["O", 0.474, 0.2999, 0.9621], ["O", 0.0991, 0.0011, 0.5589], ["Hf", 0.7977, 0.7133, 0.6595], ["Mg", 0.922, 0.327, 0.5006], ["Mg", 0.6601, 0.1168, 0.8939], ["Mg", 0.173, 0.8291, 0.5424], ["Mg", 0.7428, 0.1544, 0.5316], ["Hf", 0.3644, 0.8698, 0.9039], ["O", 0.4456, 0.7642, 0.8569], ["O", 0.3282, 0.9189, 0.5725], ["O", 0.7384, 0.742, 0.893], ["O", 0.2573, 0.3898, 0.7427], ["Mg", 0.8176, 0.4577, 0.7432], ["O", 0.1306, 0.1185, 0.9837], ["Mg", 0.1818, 0.2936, 0.8545], ["Mg", 0.9716, 0.513, 0.83], ["Mg", 0.1085, 0.6303, 0.9214], ["O", 0.8535, 0.2847, 0.5584]]}, "definitions": "The barrier for holes is the channel's valence edge less the insulator's, and that for electrons is the insulator's conduction edge less the channel's. By our own rule, the glass's valence edge passes over one filled level for every 20 anions, which in oxides usually puts it 0.2 to 0.7 eV under the highest, and with nitrogen can put it further. Its conduction edge passes over up to as many empty levels that are spread over fewer than ten atoms.", "run_times": ["r²SCAN and HSE06 on the channel's crystal in our DFT code (8 atoms): 26 s on 16 vCPUs (Intel Xeon).", "melt, quench and vibrations of the glass with PET-MAD, 6 runs (115 atoms): 2,476 to 5,601 s each on 4 vCPUs (AMD EPYC).", "r²SCAN relaxation of the glass in our DFT code, 6 runs (115 atoms): 113 to 581 s each on 16 vCPUs (AMD EPYC, Intel Xeon).", "levels of the glass in our DFT code, once with HSE06 and twice with dielectric-dependent PBE0, 6 runs (115 atoms): 352 to 670 s each on 16 vCPUs (AMD EPYC, Intel Xeon).", "melt and quench of the insulator on the channel with PET-MAD, 10 runs (233 atoms): 897 to 1,316 s each on 16 vCPUs (AMD EPYC, Intel Xeon).", "r²SCAN relaxation of the stack in our DFT code, 10 runs (233 atoms): 163 to 387 s each on 16 vCPUs (AMD EPYC, Intel Xeon)."]}